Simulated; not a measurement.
{"series": "Ge in the voids of amorphous equal alloys of Ta", "what_changes": "the other metal", "about": "These values are gathered from the members' own records, and the series may have further members that aren't given here. A pair of members is compared in the methods that have both. The methods disagree on it if two put it in opposite orders, each by more than any stated margin, and it's otherwise too close to tell if one is within that margin. Signs are counted likewise. A percentage is null where the mean size is within the margin. Agreement between methods doesn't show that they're right.", "quantities": [{"quantity": "the mean solution energy of an extra atom that was put into a void, against its element, in eV", "methods_and_checks": ["Plane-wave PAW DFT, on paths that a learned potential proposed, in cells of 100 to 120 atoms that learned potentials quenched. The other methods are single points on them, and PBEsol's and RPBE's are scaled to their own volumes. This missed its check. In 16 scored cases in glasses of metals alone, the main method's mean barrier was on average 48% from the measured activation energy of diffusion (Hahn et al., 1987; Dörner and Mehrer, 1991; Sharma et al., 1994; Faupel et al., 2003; Rigoni et al., 2024), and too low in all, where our mark was 20%. So these single hops' barriers and rates shouldn't be taken for those of long-range diffusion. Changes between guests in one glass were off by a mean of 0.18 eV, or 65% of their measured size, and 8 of the 8 over 0.3 eV had the right sign. Ag's mean barrier in CuZr was 32% over a doubtful measurement that we had set aside beforehand. No solution energy was checked. Sites differ, so in nitrides and carbides a case's mean solution energy has a standard error of about 0.24 eV (34% of its typical size), and its mean barrier one of 0.23 eV (18%). In other hosts those are 0.16 eV (26%) and 0.18 eV (16%)."], "members": [{"member": "amorphous Co₅₀Ta₅₀"}, {"member": "amorphous Ni₅₀Ta₅₀", "note": "In 4 of 6 places it took a host atom's site.", "r²SCAN": -0.04, "PBEsol": -0.21, "RPBE": 0.0}, {"member": "amorphous Cu₅₀Ta₅₀", "note": "In 2 of 6 places it took a host atom's site.", "PBEsol": -0.34, "RPBE": -0.13}, {"member": "amorphous Ru₅₀Ta₅₀", "note": "In 1 of 6 places it took a host atom's site.", "r²SCAN": -0.38, "PBEsol": -0.51, "RPBE": -0.3}]}, {"quantity": "the mean barrier of the lowest single hop that was found from where it came to rest, in eV", "methods_and_checks": ["Plane-wave PAW DFT, on paths that a learned potential proposed, in cells of 100 to 120 atoms that learned potentials quenched. The other methods are single points on them, and PBEsol's and RPBE's are scaled to their own volumes. This missed its check. In 16 scored cases in glasses of metals alone, the main method's mean barrier was on average 48% from the measured activation energy of diffusion (Hahn et al., 1987; Dörner and Mehrer, 1991; Sharma et al., 1994; Faupel et al., 2003; Rigoni et al., 2024), and too low in all, where our mark was 20%. So these single hops' barriers and rates shouldn't be taken for those of long-range diffusion. Changes between guests in one glass were off by a mean of 0.18 eV, or 65% of their measured size, and 8 of the 8 over 0.3 eV had the right sign. Ag's mean barrier in CuZr was 32% over a doubtful measurement that we had set aside beforehand. No solution energy was checked. Sites differ, so in nitrides and carbides a case's mean solution energy has a standard error of about 0.24 eV (34% of its typical size), and its mean barrier one of 0.23 eV (18%). In other hosts those are 0.16 eV (26%) and 0.18 eV (16%)."], "members": [{"member": "amorphous Co₅₀Ta₅₀"}, {"member": "amorphous Ni₅₀Ta₅₀", "note": "In 4 of 6 places it took a host atom's site.", "r²SCAN": 1.25, "PBEsol": 1.21, "RPBE": 1.1}, {"member": "amorphous Cu₅₀Ta₅₀", "note": "In 2 of 6 places it took a host atom's site.", "r²SCAN": 0.88, "PBEsol": 0.86, "RPBE": 0.75}, {"member": "amorphous Ru₅₀Ta₅₀", "note": "In 1 of 6 places it took a host atom's site.", "r²SCAN": 1.32, "PBEsol": 1.3, "RPBE": 1.2}]}, {"quantity": "the mean energy at that hop's top, against the guest's element, in eV", "methods_and_checks": ["Plane-wave PAW DFT, on paths that a learned potential proposed, in cells of 100 to 120 atoms that learned potentials quenched. The other methods are single points on them, and PBEsol's and RPBE's are scaled to their own volumes. This missed its check. In 16 scored cases in glasses of metals alone, the main method's mean barrier was on average 48% from the measured activation energy of diffusion (Hahn et al., 1987; Dörner and Mehrer, 1991; Sharma et al., 1994; Faupel et al., 2003; Rigoni et al., 2024), and too low in all, where our mark was 20%. So these single hops' barriers and rates shouldn't be taken for those of long-range diffusion. Changes between guests in one glass were off by a mean of 0.18 eV, or 65% of their measured size, and 8 of the 8 over 0.3 eV had the right sign. Ag's mean barrier in CuZr was 32% over a doubtful measurement that we had set aside beforehand. No solution energy was checked. Sites differ, so in nitrides and carbides a case's mean solution energy has a standard error of about 0.24 eV (34% of its typical size), and its mean barrier one of 0.23 eV (18%). In other hosts those are 0.16 eV (26%) and 0.18 eV (16%)."], "members": [{"member": "amorphous Co₅₀Ta₅₀"}, {"member": "amorphous Ni₅₀Ta₅₀", "note": "In 4 of 6 places it took a host atom's site.", "r²SCAN": 1.21, "PBEsol": 0.99, "RPBE": 1.1}, {"member": "amorphous Cu₅₀Ta₅₀", "note": "In 2 of 6 places it took a host atom's site.", "r²SCAN": 0.66, "PBEsol": 0.53, "RPBE": 0.62}, {"member": "amorphous Ru₅₀Ta₅₀", "note": "In 1 of 6 places it took a host atom's site.", "r²SCAN": 0.94, "PBEsol": 0.79, "RPBE": 0.9}]}]}